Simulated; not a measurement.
{"property": "XPS core-level shifts at a defect", "host": "silicon", "formula": "Si", "space_group": "Fd-3m", "defect": "an interstitial Al", "symbol": "Al_i(+1)", "charge": 1, "series": ["Core-level shifts of Al in silicon", "Core-level shifts of the host's atoms around an interstitial guest in silicon"], "method": "Every value is calculated by DFT, and not measured, in the plane-wave PAW program VASP 6.6.1. The cell has 216 sites, on a lattice from r²SCAN in our DFT code, with one mean-value k-point, a cutoff of 320 eV and the PAW files Al_GW and Si_GW. The start is the lowest state of this charge in an earlier search of many sites, shapes and spins, in r²SCAN and HSE06. Its relaxation is in the meta-GGA r²SCAN, as a closed shell. That state's bonds, charges and core levels are used to choose at most three atoms, within 5.5 Å of the defect. On that structure, r²SCAN, the screened hybrid HSE06 and the GGA PBEsol give each one's binding energy as the difference of two total energies (ΔSCF), without and with a whole core hole. Its electron leaves the cell, the valence electrons relax, and the atoms and the other core electrons are held. The hole has no spin, and there is no spin–orbit coupling. Such an energy holds a constant of the PAW file, so only its shift is given, from a reference in the same supercell. Our own code aligns each cell with the perfect one by its far atoms' core levels, and takes out the potential of a charged defect's images, as Kumagai and Oba's point charges (Phys. Rev. B 89, 195205) in the crystal's calculated static permittivity. The warm-ups start from neutral atoms' density, which in a charged cell draws a harmless warning from VASP's mixer (BRMIX).", "definitions": "A positive shift is to a higher binding energy. It's that between two peaks of one sample, with one Fermi level, in the limit of few defects. A defect that moves the Fermi level also moves all the peaks together, which isn't counted. A charged defect's own potential is counted, with no screening by free carriers or by a nearby defect of the other sign. The initial-state part is from the Kohn–Sham core level in the ground state, and the screening part is the rest, which is negative where the electrons screen the hole better than at the reference. The final state is the one that an SCF with a closed shell reached, and there are no satellites, widths or intensities. Few atoms lie beside a dilute defect, so a shift doesn't show that its peak could be seen. A small v is a vacancy.", "lab_check": "This method missed its lab check, whose mark was a mean miss of 25%. On 36 shifts of a host's atom with one or two known bonds changed, r²SCAN's mean miss was 0.63 eV, or 56% of the measured shifts' mean size (59% in HSE06 and 52% in PBEsol). Of the 34 that were measured at 0.3 eV or more, it gave 33 the right sign and 1 almost no shift, but it gave the smaller shift of Si–H in silicon the wrong sign. All are lines of O, C, Si, Ge or As, so no metal's line was checked, and none was measured at a lone defect in a bulk crystal. They are of the same bond at a surface, at an interface or in a film, where its strain, screening and charge differ. Our shift was too large in 13 of the 14 where our defect was charged (mostly O–H), and too small in 15 of the 22 where it was neutral. On 6 shifts between two forms of a guest, mostly in heavily doped or implanted samples, r²SCAN's mean miss was 2.55 eV (89%), with every sign right. Most of that miss is from two shifts in SiO₂ between forms of opposite charge, which it made about 2.5 times too large.", "known_error": "In our tests in r²SCAN, a cell about twice as large moved 35 shifts at 16 charged defects by a mean 0.02 eV (1.5% of their mean size) and at most 0.08, and 12 shifts at 6 neutral ones by a mean 0.04 eV (6%) and at most 0.15, at a deep defect in silicon. A cutoff of 600 eV with harder PAW files for the light elements moved 20 shifts by a mean 0.01 eV (0.7%). Like atoms' core levels in the perfect cells differ by up to 0.04 eV, and mostly by under 0.01, so a shift of under 0.1 eV means little. Searching 47 defects again, with three times the random moves, found a state that was over 0.1 eV lower at 5 of their 154 stable charges (3%), all in oxides.", "notes": ["With one k-point, atoms that should be alike beside a deep defect in silicon can differ in their places and shifts, and the most shifted of them is the one given. ", "In our tests on a few gas molecules, the frozen core of this PAW file for Al put two Al 2p shifts a mean 0.15 eV (12%) off all-electron ΔSCF's in PySCF.", "In our tests on a few gas molecules, the frozen core of this PAW file for Si made Si 2p shifts about 10% larger than all-electron ΔSCF's in PySCF with bonds to F or Cl, and about 20% with bonds to O."], "lines": [{"line": "Al 2p", "atom": "Al1", "which": "the defect's own Al", "neighbours_in_r²SCAN": "10 Si at 2.48 to 2.77 Å", "against": "the line of Al_Si(-1) in the same crystal", "shift_eV": {"r²SCAN": 2.07, "HSE06": 2.1, "PBEsol": 1.89}, "agreement_between_methods": "The three methods agree on the sign. They span 0.21 eV, or 10% of their mean size.", "parts_in_r²SCAN_eV": {"initial_state": 2.1, "screening": -0.03}, "alignment_and_images_included_in_r²SCAN_eV": 0.48, "reference_sites_in_r²SCAN": [{"neighbours": "4 Si at 2.41 to 2.42 Å"}]}, {"line": "Si 2p", "atom": "Si5", "which": "the Si whose bonds the defect changes most, or one of several such, which is on or near a site of its own, 2.5 Å from the nearest part of the defect", "neighbours_in_r²SCAN": "4 Si at 2.36 to 2.42 Å and 1 Al at 2.48 Å", "against": "the line of Si in the perfect crystal", "shift_eV": {"r²SCAN": 0.67, "HSE06": 0.66, "PBEsol": 0.63}, "agreement_between_methods": "The three methods agree on the sign. They span 0.04 eV, or 6% of their mean size.", "parts_in_r²SCAN_eV": {"initial_state": 0.78, "screening": -0.11}, "alignment_and_images_included_in_r²SCAN_eV": 0.26, "reference_sites_in_r²SCAN": [{"neighbours": "4 Si at 2.36 Å"}]}], "structure_in_r²SCAN": {"shape": "One Al lies between the sites, with 10 Si at 2.48 to 2.77 Å.", "largest_force_eV_per_Å": 0.02, "triplet_above_the_closed_shell_at_this_structure_and_k_point_eV": 0.64, "nearest_and_most_shifted_atoms": {"columns": "atom, x, y and z (Å from the defect's middle), and initial-state shift (eV; Al 2p and Si 2p) from its own site in the perfect crystal, or for one of the defect's own atoms from its reference", "rows": ["Al1 0.000 0.000 0.000 +2.10", "Si2 1.429 -1.439 -1.429 +0.74", "Si3 -1.439 1.429 -1.429 +0.74", "Si4 1.429 1.429 1.439 +0.74", "Si5 -1.434 -1.433 1.434 +0.78", "Si6 -0.007 -0.006 -2.753 +0.64", "Si7 2.753 -0.006 0.007 +0.64", "Si8 -0.007 2.753 0.007 +0.64", "Si9 -0.003 -2.768 0.004 +0.64", "Si10 -0.003 -0.003 2.769 +0.64", "Si11 -2.768 -0.003 0.003 +0.64", "Si12 1.366 1.367 -4.092 +0.31", "Si13 4.092 1.367 -1.366 +0.31", "Si14 1.366 4.092 -1.366 +0.31", "Si15 -1.377 -1.376 -4.096 +0.30", "Si16 4.096 -1.376 1.377 +0.30"]}, "references": {"Al_Si(-1)": "One Al lies on a 4-fold site of Si, with 4 Si at 2.41 to 2.42 Å."}, "primitive_cell_Å": ["0.0000 2.7221 -2.7221", "-2.7221 -2.7221 0.0000", "0.0000 2.7221 2.7221"], "supercell_matrix": [[-3, -6, -3], [-3, 0, 3], [-3, 0, -3]], "nearest_image_Å": 16.3}, "run_times": ["r²SCAN relaxation in VASP, with core levels and a triplet's single point, 2 runs (216 to 217 atoms): 602 to 844 s each on 16 vCPUs (AMD EPYC).", "r²SCAN relaxation of the perfect cell in VASP, with core levels and Bader charges (216 atoms): 466 s on 16 vCPUs (AMD EPYC).", "r²SCAN single point in VASP, and its Bader charges in critic2 (216 atoms): 447 s on 16 vCPUs (Intel Xeon).", "r²SCAN single points without a core hole and with each, in VASP, from a semilocal warm-up, 3 runs (216 to 217 atoms): 481 to 582 s each on 16 vCPUs (AMD EPYC, Intel Xeon).", "HSE06 single point without a core hole, in VASP, from a semilocal warm-up, 3 runs (216 to 217 atoms): 865 to 1,414 s each on 16 vCPUs (AMD EPYC).", "HSE06 single point with a core hole, in VASP, from a semilocal warm-up, 4 runs (216 to 217 atoms): 870 to 1,100 s each on 16 vCPUs (AMD EPYC, Intel Xeon).", "PBEsol single points without a core hole and with each, in VASP, from a semilocal warm-up, 3 runs (216 to 217 atoms): 225 to 345 s each on 16 vCPUs (AMD EPYC, Intel Xeon).", "PBEsol single point without a core hole, in VASP, from a semilocal warm-up (216 atoms): 156 s on 16 vCPUs (AMD EPYC)."]}